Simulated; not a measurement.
{"step": "Ru(acac)* → Ru* + acac*", "abbreviations": {"acac": "acetylacetonate, C5H7O2"}, "face": "RuAl(100)", "about": "Part of a network of reactions for the thermal atomic layer deposition of RuAl on itself. The slab was cut from the crystal at rev-vdW-DF2's lattice (a = 2.993 Å), and is 8.8 Å thick, with its lowest 57% of atoms held and Al outermost. In rev-vdW-DF2 it had the lowest surface energy of 8 endings of 5 low-index faces that aren't polar, each in its smallest cell, at chemical potentials midway between those of the film's equilibria with its two neighbouring solids. In rev-vdW-DF2's tests of this slab with Cl, CO and an adatom, a finer k-mesh than the energies' moved an energy of adsorption by up to 0.02 eV (0.9%), a wider cell (where the site was the same) by 0.02 eV (0.9%), and more held layers by 0.02 eV (1.2%), where the percentages are of those energies' mean size.", "method": "Plane-wave PAW DFT in our DFT code. rev-vdW-DF2 made the structures and vibrations, from starts that learned potentials proposed, and r²SCAN+rVV10, optB88-vdW and RPBE are single points on those structures. optB88-vdW is close kin to rev-vdW-DF2, so their agreement shows little, and RPBE has no dispersion, so it binds large fragments too weakly. A star marks what is adsorbed. Each fragment is alone in its cell on a clean face, where a film that grows is crowded and rough. Energies are electronic, with no zero-point energy unless they say so. The slab is Al48Ru36, with its lowest 48 atoms held, in a cell of 1.07 nm² by 25 Å, with a dipole correction. Its k-mesh is 2×2 shifted for structures and 3×3 for energies, which are extrapolated from a Gaussian smearing of 0.2 eV. Each energy had a search for lower electronic states. rev-vdW-DF2's also tested for a magnet, and the other methods have spin only where it found one. Wavenumbers are with the slab held still, so by the reduced mass the stretch of a bond to one of its atoms is too low, by up to about half where that atom is much the lighter. Reactants and products are each at their lowest found, and apart, from runs that aren't among those timed here. Atoms count as bonded within 1.22 times the sum of their covalent radii plus 0.1 Å, and hollows of different stacking aren't told apart.", "search": "The learned potential PET-MAD began 32 scans, and refined the lowest, which it also tried at 24 other places. Another learned potential climbed from 32 copies of the lowest tops. DFT tried 1 of the lowest paths, and a lower one may exist. Moves between sites and conformers are taken to be faster than the step. One calculator jumped between all these structures, which is the likely cause of any warning on its trajectory's energy.", "known_errors": ["Against 15 barriers of small molecules on Ru, Rh, Ir and NiAl, derived from measurements (three are those of functionals that match molecular beams, one of them RPBE), the mean absolute error was 0.41 eV (46% of the mean size) in rev-vdW-DF2, 0.50 (55%) in r²SCAN+rVV10, 0.35 (39%) in optB88-vdW and 0.16 (18%) in RPBE. On average rev-vdW-DF2 put the 7 from the gas 0.56 eV (77%) too low, the 5 splittings on the surface 0.29 eV (31%) too low and the 3 recombinations 0.28 eV (22%) too high. In rev-vdW-DF2, 29 differences between them of over 0.2 eV (0.87 on average) were 58% off, and 86% had the right sign. So rev-vdW-DF2 missed our pass mark (0.2 eV and 25%, with differences under 50% off and 85% right in sign). RPBE met it. Trends between faces are barely tested. No measured case had a halogen, a precursor or a large ligand, or was on Mo or a silicide.", "In all 26 whole reactions that were checked against tabulated enthalpies (of metal halides, carbonyls and RuO₄), all four methods put the way from the gaseous precursor to the film too far uphill, by a mean 1.6 to 1.9 eV a molecule (47% to 57% of the mean size). Their spread doesn't show this error, and how it's shared among the steps is unknown.", "A random 162 steps were searched again on PET-MAD alone, about three times as hard and from another seed. In rev-vdW-DF2 its top was over 0.1 eV lower (about 14% of a typical barrier) in 24, and that much higher in 11. Only 10 of the lower ones were converged saddles that lead to the products, and those were at most 0.5 eV lower.", "As a test of the program alone, VASP made r²SCAN+rVV10 single points on the same structures for 1099 steps of smaller fragments without spin. Its barriers differed from our DFT code's by a mean 0.004 eV (0.6% of their mean size), and by at most 0.03."], "outcome": "On the lowest proposed path DFT found no saddle, and its products relaxed straight back to the reactants. The path may rise further, so the barrier is a lower bound for it. The top is no stationary point: DFT relaxed it with its reacting coordinates held where PET-MAD's path was highest, and with springs on any other bond within the adsorbate that was about to part.", "top_above_the_reactants_eV": {"r²SCAN+rVV10": 0.28, "optB88-vdW": 0.22, "RPBE": 0.11}, "reaction_energy_eV": {"rev-vdW-DF2": 0.35, "r²SCAN+rVV10": 0.61, "RPBE": 0.25, "signs": "agree"}, "rates": {"about": "By transition-state theory, at kT/h over the highest in free energy of the top and the two sides, with no tunnelling, diffusion or count of equivalent paths. Where two fragments meet, a constant is per site, and is to be multiplied by both coverages. The adsorbate's atoms vibrate harmonically on a rigid slab, with imaginary modes and those under 50 cm⁻¹ raised to that, which understates the entropy of what is loosely bound.", "°C": [200, 300, 400], "forward": {"rev-vdW-DF2_zero_point_change_to_the_top_eV": 0.01, "rev-vdW-DF2_prefactor_over_the_top_at_300_°C_per_s": "6.9e+12", "log10_rate_constant_per_s": {"rev-vdW-DF2": [8.6, 9.3, 9.8], "r²SCAN+rVV10": [5.7, 7.0, 7.8], "optB88-vdW": [9.4, 10.0, 10.4], "RPBE": [9.6, 10.2, 10.5], "range": [3.9, 3.2, 2.7], "range_without_RPBE": [3.7, 3.0, 2.6]}}, "backward": "In every method its free energy only falls, so it's at the theory's ceiling of kT/h, about 1e13 per s."}, "in_rev-vdW-DF2": {"apart": {"Ru(acac)*": "Ru to 4 Al and 1 Ru; O to 1 Al (×2)", "Ru*": "Ru to 4 Al and 1 Ru", "acac*": "O to 1 Al (×2); C to 1 Al (×2)"}, "along_the_path": {"before": {"eV_against_the_top_on_the_structures_mesh": -0.25, "parting_Ru1–C8_Å": 2.24, "bonded": "Ru to 4 Al and 1 Ru; O to 1 Al (×2)"}, "top": {"eV_against_the_top_on_the_structures_mesh": 0.0, "parting_Ru1–C8_Å": 3.04, "bonded": "Ru to 4 Al and 1 Ru; O to 1 Al (×2)"}}, "at_the_top": {"bonds_to_the_slab_Å": {"Ru1–Al(s)": [2.43, 2.44, 2.5, 2.5], "Ru1–Ru(s)": [2.98], "O7–Al(s)": [1.85], "O15–Al(s)": [1.85]}, "own_bonds_Å": {"C2–C6": 1.5, "C6–O7": 1.29, "C6–C8": 1.41, "C8–C10": 1.41, "C10–C11": 1.5, "C10–O15": 1.29}, "bader_charge_e": -3.1, "bader_charges_e": {"Ru1": -1.92, "C2": 0.01, "C6": 0.74, "O7": -1.35, "C8": -0.07, "C10": 0.74, "C11": 0.01, "O15": -1.35}, "work_function_eV": {"clean": 3.36, "with_it": 3.23}, "d_band_centre_of_the_bonded_atoms_when_clean_eV": -1.24, "largest_move_of_a_slab_atom_Å": 0.2, "wavenumbers_cm-1": "45i 52 71 98 106 126 128 140 159 179 188 193 260 294 368 412 481 507 588 618 777 910 927 983 998 1003 1010 1173 1235 1335 1335 1365 1398 1402 1405 1427 1455 1491 2898 2901 2964 2966 3036 3038 3069", "structure_Å": "Ru1 0.00 0.00 1.52; C2 0.70 -3.47 3.50; H3 0.66 -4.40 4.09; H4 1.46 -3.63 2.72; H5 1.01 -2.64 4.15; C6 -0.63 -3.24 2.85; O7 -1.02 -4.15 2.02; C8 -1.40 -2.11 3.21; H9 -0.97 -1.46 3.97; C10 -2.74 -1.84 2.85; C11 -3.48 -0.70 3.50; H12 -4.31 -1.10 4.10; H13 -3.93 -0.07 2.72; H14 -2.83 -0.09 4.14; O15 -3.43 -2.55 2.02; Ru(s) 0.09 0.13 -1.46; Al(s) -1.91 -0.28 0.04; Al(s) -0.30 2.07 0.14; Al(s) 2.02 0.51 0.14; Al(s) 0.48 -1.87 0.04; Al(s) -1.14 -4.40 0.19; Al(s) -3.62 -2.75 0.19"}}, "notes": ["In rev-vdW-DF2, r²SCAN+rVV10, optB88-vdW, RPBE the top lies below the reactants or the products, so the barrier is only the rise to the higher of those."], "run_times": ["a search for a fragment's poses with the learned potential PET-MAD (99 atoms): 1,046 s on 16 vCPUs (AMD EPYC).", "a search for a step's saddles with the learned potential PET-MAD (99 atoms): 1,774 s on 16 vCPUs (AMD EPYC).", "rev-vdW-DF2 search for a saddle and its ends in our DFT code, with the learned potential PET-MAD choosing the steps, 2 runs (99 atoms): 217 to 1,443 s each on 16 vCPUs (AMD EPYC).", "rev-vdW-DF2 relaxation of a slab in our DFT code (84 atoms): 28 s on 16 vCPUs (AMD EPYC).", "rev-vdW-DF2 single point on a slab in our DFT code, with a search for lower electronic states, 3 runs (84 to 99 atoms): 19 to 309 s each on 16 vCPUs (AMD EPYC).", "r²SCAN+rVV10 single point on a slab in our DFT code, with a search for lower electronic states, 2 runs (84 to 99 atoms): 89 to 246 s each on 16 vCPUs (AMD EPYC).", "optB88-vdW single point on a slab in our DFT code, with a search for lower electronic states, 2 runs (84 to 99 atoms): 42 to 61 s each on 16 vCPUs (AMD EPYC).", "RPBE single point on a slab in our DFT code, with a search for lower electronic states, 2 runs (84 to 99 atoms): 21 to 48 s each on 16 vCPUs (AMD EPYC).", "searches for saddles and their ends with a learned potential, and not DFT (99 atoms): 28 s on one shared H100.", "rev-vdW-DF2 force constants of an adsorbate by finite differences in our DFT code, 3 runs (99 atoms): 514 to 659 s each on 16 vCPUs (AMD EPYC)."]}